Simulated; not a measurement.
{"formula": "K3CuGe4", "space_group": "Pmmn", "property": "electric field gradients and quadrupole couplings", "method": {"name": "r²SCAN", "program": "dft", "known_error": "In our tests on 74 crystals, 83 quadrupole couplings of various elements lay typically 10% from the measured ones, and within 25% four times in five, though small ones can be far off."}, "notes": ["The gradients are for atoms at rest. Vzz is the tensor's principal value of largest size. A coupling is the size of eQVzz/h, for the isotope's tabulated quadrupole moment Q (Stone, IAEA, INDC(NDS)-0833, 2021). A site's number counts its element's sites in the structure's order.", "The remaining notes are on the crystal's structure and ground state.", "In an intermetallic compound, boride, carbide or silicide of a transition metal, the gap in r²SCAN can be too wide as well as too narrow."], "caution": "Some of these results are doubtful; see the notes after them.", "structure": {"origin_choice": 2, "cell": {"a": 6.665, "b": 11.987, "c": 5.841}, "sites": [["K", "2a", 0.25, 0.25, 0.0628], ["K", "4e", 0.25, 0.0131, 0.6627], ["Cu", "2b", 0.25, 0.75, 0.8094], ["Ge", "4e", 0.25, 0.6388, 0.1619], ["Ge", "4f", 0.5503, 0.25, 0.5452]], "relaxed_in": "r²SCAN", "starting_structure": "a calculated one from the Alexandria database"}, "values": {"sites": {"K1": {"Vzz_1e21_V_per_m2": 3.21, "asymmetry": 0.49, "isotope": "39K", "quadrupole_coupling_size_MHz": 4.69, "highest_NQR_line_MHz": 2.44}, "K2": {"Vzz_1e21_V_per_m2": -1.62, "asymmetry": 0.36, "isotope": "39K", "quadrupole_coupling_size_MHz": 2.37, "highest_NQR_line_MHz": 1.21}, "Cu": {"Vzz_1e21_V_per_m2": -8.12, "asymmetry": 0.15, "Vzz_axis": "along c", "isotope": "63Cu", "quadrupole_coupling_size_MHz": 43.2, "highest_NQR_line_MHz": 21.7}, "Ge1": {"Vzz_1e21_V_per_m2": -4.84, "asymmetry": 0.7, "isotope": "73Ge", "quadrupole_coupling_size_MHz": 22.9, "highest_NQR_line_MHz": 3.67}, "Ge2": {"Vzz_1e21_V_per_m2": 4.34, "asymmetry": 0.89, "isotope": "73Ge", "quadrupole_coupling_size_MHz": 20.6, "highest_NQR_line_MHz": 3.2}}}, "ground_state": {"method": "r²SCAN", "program": "dft", "energy_above_hull_meV_per_atom": 0, "magnetic_order": "none"}, "notes_on_the_results": {"notes": ["By Löwdin's projections, Cu's d orbitals hold 9.77 electrons, and dxy + dx²−y² − (dxz + dyz)/2 − dz² is +0.09, with z along the axis of Vzz. These counts move charge from anions to cations, so they compare only between sites with like neighbours, and to about 0.03 electron. A positive imbalance makes Vzz more positive, but uneven p orbitals, which aren't counted, often outweigh it.", "Where the asymmetry is near 1, Vzz's sign and axis say little."]}, "run_times": {"this_property": ["r²SCAN single point with electric field gradients (16 atoms, 100 k-points): 45 s on 4 vCPUs (Intel Xeon).", "r²SCAN single point (16 atoms, 100 k-points): 56 s on 4 vCPUs (Intel Xeon).", "Together these used 6.7 vCPU-minutes."]}}